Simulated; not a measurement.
{"material": "amorphous Ga₃₄In₃₄Sn₃₂ oxide", "family": "amorphous oxide semiconductors", "design": {"base": "Sn", "second": "Ga", "second_percent": 34, "third": "In", "third_percent": 34, "fourth": null, "fourth_percent": 0}, "nominal_atomic_percent": {"Ga": 12.78, "In": 12.78, "O": 62.41, "Sn": 12.03}, "method": "One cell of this glass, which learned potentials quenched from the melt and DFT then relaxed. One cell's values scatter about the glass's. Springs kept the hot anions from pairing. So fast a quench leaves more disorder than a real glass has, and the composition may really crystallise or unmix. VASP then calculated the cells in r²SCAN+rVV10 at one k-point, without spin. A cell counts as relaxed if no force is over 0.15 eV/Å. A learned potential proposes how the ions follow a strain or a field, and directions in which it slides are pinned. That can leave one cell's modulus a fifth too high. The moduli are Voigt's averages, an upper bound. Neighbours are counted within 1.32 times the cation's usual distance to its three nearest anions, and their means are over the cations. The mean bond length averages each kind of bond's median. The formation energy is from the elements' crystals and molecules, whose runs had their own cutoff and k-meshes, with no correction. The electrons' responses are plain r²SCAN's. ε∞ is from our DFT code, by perturbation theory on a 3×3×3 mesh, with the cells as VASP had relaxed them. The ions' part of κ is VASP's, with Born charges from a finite field at one k-point. The spectrum is VASP's, of independent electrons on a 3×3×3 mesh, with the empty bands raised by HSE06's shift. Tauc's line is fitted where α is 30,000 to 200,000 per cm, and no gap is given where it ends well below the cells' lowest transitions. The index is at 633 nm, from our DFT code's ε∞, with that spectrum's dispersion.", "check_against_measurements": {"summary": "Against measurements on dense films and bulk glasses of oxides and oxynitrides, this method's mean error, and its root-mean-square error in a change, were: density 1% low and 5% (45 cases); Young's modulus 18% low and 21% (29 cases); index 1% high and 3% (34 cases); dielectric constant κ 3% low and 37% (76 cases); Tauc gap 13% low and 23% (31 cases, and 1 with no value). Over amorphous materials of all sorts, they were 1% high and 2% for 50 bond lengths, and 1% high and 13% for 53 coordination numbers. No formation energy or thermal conductivity was compared. Those cases had ε∞ from VASP's finite field at one k-point, so the index and κ with our DFT code's ε∞ haven't been compared with measurements.", "properties": {"density": {"bar": "met", "least_change_taken_as_resolved": "12%"}, "Young's modulus": {"bar": "missed, with an error in a change of 21% (23% among films), against a bar of 11% and 64% for predicting no change", "least_change_taken_as_resolved": "26%"}, "refractive index": {"bar": "missed, with an error in a change of 4.1% among films, against a bar of 3.5% and 19% for predicting no change", "least_change_taken_as_resolved": "7%"}, "dielectric constant κ": {"bar": "missed, with an error in a change of 37% (45% among films), against a bar of 15% and 90% for predicting no change", "least_change_taken_as_resolved": "57%"}, "mean bond length": {"bar": "missed, with an error in a change of 2.7% among films, against a bar of 2% and 22% for predicting no change", "least_change_taken_as_resolved": "4%"}, "mean coordination number": {"bar": "missed, with an error in a change of 13% (15% among films), against a bar of 10% and 69% for predicting no change", "least_change_taken_as_resolved": "17%"}}}, "atoms_in_the_cell": {"Ga": 13, "In": 13, "O": 63, "Sn": 12}, "density_g_per_cm3": 6.326, "youngs_modulus_gpa": 127.66, "mean_coordination": 5.421, "mean_bond_length_angstrom": 2.046, "formation_energy_ev_per_atom": -1.855, "static_dielectric_constant": 14.891, "refractive_index": 2.089, "bulk_modulus_gpa": 116.879, "shear_modulus_gpa": 48.431, "electronic_dielectric_constant": 4.154, "hse06_gap_between_levels_at_gamma_ev": 2.412, "failures": [], "structure_from_the_learned_potential": {"cubic_cell_side_angstrom": 10.84, "positions_angstrom": {"Ga": [[9.78, 1.589, 3.326], [2.735, 6.579, 0.972], [8.712, 1.623, 10.652], [1.596, 2.787, 5.669], [6.828, 8.876, 0.302], [0.332, 7.55, 10.053], [4.911, 4.978, 9.39], [1.387, 2.388, 1.615], [5.824, 5.34, 4.002], [8.162, 6.53, 8.782], [9.902, 4.865, 6.354], [2.782, 4.456, 3.394], [9.923, 8.652, 1.862]], "In": [[1.485, 10.616, 4.036], [4.536, 0.815, 4.245], [6.273, 9.067, 6.703], [7.389, 2.52, 5.028], [10.141, 1.391, 7.149], [3.012, 0.05, 7.272], [3.939, 9.923, 1.393], [4.817, 3.817, 6.407], [7.714, 3.432, 8.464], [0.907, 7.096, 4.016], [2.644, 2.454, 9.254], [7.222, 0.362, 2.221], [3.694, 8.121, 9.416]], "O": [[10.468, 8.223, 5.456], [7.514, 8.921, 4.942], [10.634, 8.859, 8.649], [3.008, 3.174, 2.044], [5.635, 9.843, 2.751], [2.721, 3.482, 7.028], [1.155, 1.05, 8.163], [2.556, 1.184, 5.44], [8.092, 8.994, 2.03], [2.472, 6.108, 2.723], [6.798, 10.439, 8.244], [5.601, 4.57, 1.944], [6.79, 5.617, 9.876], [2.2, 6.729, 5.882], [2.826, 8.389, 0.686], [8.285, 2.244, 6.892], [4.22, 1.221, 8.461], [9.013, 3.233, 3.756], [7.366, 6.162, 3.128], [8.237, 0.652, 4.091], [8.153, 8.188, 10.109], [0.201, 3.871, 1.542], [2.518, 9.927, 9.252], [5.163, 9.394, 10.315], [2.003, 9.373, 6.37], [4.471, 8.253, 7.396], [3.135, 0.331, 2.817], [4.165, 3.522, 10.369], [7.862, 7.931, 7.591], [10.167, 5.604, 4.68], [9.474, 3.138, 9.78], [0.062, 9.092, 0.326], [8.493, 5.129, 7.537], [4.226, 4.507, 4.47], [1.492, 1.478, 10.827], [7.004, 2.144, 10.043], [6.677, 4.463, 5.345], [1.047, 6.211, 0.272], [8.756, 4.949, 1.087], [9.18, 10.347, 6.923], [6.043, 7.52, 1.333], [0.233, 5.975, 7.269], [4.054, 6.282, 10.499], [10.442, 9.689, 3.271], [1.388, 4.164, 9.325], [0.021, 3.273, 6.56], [5.49, 1.922, 5.656], [1.815, 7.258, 8.718], [10.328, 6.927, 2.451], [8.947, 1.397, 1.587], [7.227, 10.696, 0.163], [9.81, 6.279, 9.685], [0.629, 1.294, 2.777], [4.571, 0.964, 0.47], [4.631, 9.981, 5.565], [9.612, 0.351, 9.533], [5.746, 3.772, 8.209], [5.864, 1.906, 2.795], [1.347, 3.784, 4.202], [5.214, 7.214, 4.449], [10.625, 0.692, 5.121], [4.02, 5.586, 7.85], [2.378, 8.651, 3.868]], "Sn": [[6.936, 5.743, 1.058], [4.818, 2.792, 1.288], [9.33, 9.864, 4.988], [0.765, 10.643, 9.84], [9.666, 4.95, 2.886], [2.073, 5.335, 7.773], [6.644, 8.144, 3.292], [10.615, 4.634, 10.543], [3.588, 8.185, 5.461], [5.718, 0.543, 9.68], [8.616, 9.543, 8.659], [0.748, 7.973, 7.056]]}}, "structure_relaxed_by_dft": {"cubic_cell_side_angstrom": 10.824, "positions_angstrom": {"Ga": [[9.775, 1.596, 3.341], [2.749, 6.565, 0.978], [8.691, 1.626, 10.646], [1.571, 2.755, 5.651], [6.818, 8.872, 0.303], [0.352, 7.536, 10.047], [4.906, 4.969, 9.371], [1.407, 2.365, 1.629], [5.813, 5.325, 3.994], [8.158, 6.532, 8.773], [9.87, 4.866, 6.334], [2.759, 4.441, 3.398], [9.902, 8.64, 1.849]], "In": [[1.488, 10.598, 4.024], [4.531, 0.806, 4.226], [6.264, 9.064, 6.693], [7.371, 2.5, 5.033], [10.119, 1.403, 7.157], [3.021, 0.047, 7.248], [3.92, 9.914, 1.381], [4.802, 3.798, 6.4], [7.701, 3.446, 8.471], [0.89, 7.114, 3.995], [2.64, 2.455, 9.231], [7.21, 0.371, 2.222], [3.697, 8.105, 9.394]], "O": [[10.436, 8.206, 5.465], [7.497, 8.915, 4.934], [10.62, 8.856, 8.638], [3.025, 3.169, 2.042], [5.614, 9.838, 2.752], [2.707, 3.465, 7.003], [1.157, 1.044, 8.142], [2.557, 1.166, 5.422], [8.072, 8.999, 2.03], [2.457, 6.103, 2.734], [6.795, 10.441, 8.227], [5.599, 4.57, 1.952], [6.788, 5.612, 9.861], [2.191, 6.704, 5.864], [2.811, 8.381, 0.673], [8.26, 2.239, 6.903], [4.217, 1.226, 8.441], [9.006, 3.238, 3.786], [7.361, 6.167, 3.131], [8.221, 0.642, 4.096], [8.155, 8.177, 10.1], [0.208, 3.852, 1.546], [2.528, 9.911, 9.221], [5.161, 9.387, 10.291], [1.996, 9.351, 6.359], [4.476, 8.22, 7.381], [3.123, 0.35, 2.795], [4.148, 3.523, 10.359], [7.851, 7.934, 7.577], [10.172, 5.606, 4.66], [9.472, 3.129, 9.758], [0.072, 9.093, 0.326], [8.466, 5.135, 7.522], [4.198, 4.514, 4.484], [1.505, 1.469, 10.807], [6.968, 2.179, 10.067], [6.665, 4.445, 5.343], [1.065, 6.183, 0.277], [8.734, 4.915, 1.088], [9.176, 10.341, 6.915], [6.028, 7.514, 1.337], [0.218, 5.973, 7.264], [4.079, 6.277, 10.493], [10.441, 9.63, 3.291], [1.387, 4.158, 9.299], [0.015, 3.282, 6.561], [5.471, 1.902, 5.653], [1.821, 7.242, 8.708], [10.299, 6.907, 2.42], [8.912, 1.44, 1.605], [7.234, 10.698, 0.153], [9.802, 6.268, 9.683], [0.606, 1.217, 2.715], [4.569, 0.964, 0.47], [4.615, 9.965, 5.559], [9.603, 0.356, 9.525], [5.734, 3.752, 8.197], [5.864, 1.917, 2.797], [1.309, 3.699, 4.14], [5.194, 7.203, 4.431], [10.613, 0.72, 5.11], [4.005, 5.576, 7.83], [2.385, 8.643, 3.852]], "Sn": [[6.931, 5.742, 1.062], [4.832, 2.791, 1.278], [9.315, 9.851, 4.988], [0.778, 10.629, 9.819], [9.669, 4.923, 2.875], [2.06, 5.319, 7.738], [6.629, 8.136, 3.291], [10.613, 4.621, 10.529], [3.582, 8.157, 5.452], [5.71, 0.561, 9.661], [8.608, 9.541, 8.652], [0.743, 7.961, 7.055]]}}, "run_times": ["r²SCAN response to a field in our DFT code, 4 runs (101 atoms): 26 to 36 s each on one H100."]}